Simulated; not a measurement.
{"formula": "PrLuSe3", "space_group": "Cmcm", "property": "an insulator's quasiparticle gap, as photoemission measures it", "method": {"name": "G₀W₀, starting from the crystal as relaxed in r²SCAN+rVV10", "program": "dft", "settings": {"start": "r²SCAN"}, "as_run": ["G₀W₀ from r²SCAN, by the DFT code, on the structure that r²SCAN+rVV10 relaxed in the DFT code, with the screening's full dependence on frequency and without spin–orbit coupling or phonons. G₀W₀'s gap includes the effect of the self-energy's off-diagonal terms."], "by_quantity": ["band gap, least direct gap: G₀W₀ from r²SCAN"], "in_general": "One step of many-body perturbation theory corrects a starting functional's band edges for screened exchange and correlation. Excitons, phonons and spin–orbit coupling, which usually lower absorption edges, are left out. Started from r²SCAN it averaged 0.1 eV above 24 simple solids' measured gaps, and started from HSE06 0.3, scattering by 0.2. Those tests extrapolated the basis, where this calculation takes the DFT code's correction for it, and their errors needn't hold where compact d or f levels form a band edge. None of these tests had the self-energy's off-diagonal terms. The DFT code calculates the quasiparticle levels. Our own scripts extrapolate them in k-points, apply the DFT code's correction for the incomplete basis and the effect of its off-diagonal terms, interpolate the corrections onto the crystal's denser bands, and for heavy atoms may estimate spin–orbit coupling from its effect in r²SCAN.", "caveats": ["Our PAW files hold the 4f electrons of Pr in the core, as those of a trivalent ion, so its 4f moments and levels are left out unless a method treats that shell by name."]}, "caution": "Some of these results are doubtful; see the notes after them.", "structure": {"cell": {"a": 4.02, "b": 13.026, "c": 9.926}, "sites": [["Pr", "4c", 0, 0.2522, 0.25], ["Lu", "4a", 0, 0, 0], ["Se", "4c", 0, 0.9163, 0.25], ["Se", "8f", 0, 0.3573, 0.5613]], "relaxed_in": "r²SCAN+rVV10", "starting_structure": "a measured one from the Crystallography Open Database"}, "values": {"band_gap_by_G₀W₀_from_r²SCAN_in_eV": 1.42, "least_direct_gap_by_G₀W₀_from_r²SCAN_in_eV": 1.89, "excess_of_the_least_direct_gap_over_the_band_gap_by_G₀W₀_from_r²SCAN_in_eV": 0.48}, "notes_on_the_results": {"notes": ["G₀W₀ from r²SCAN, by the DFT code, on the structure that r²SCAN+rVV10 relaxed in the DFT code, with the screening's full dependence on frequency and without spin–orbit coupling or phonons. G₀W₀'s gap includes the effect of the self-energy's off-diagonal terms.", "Band gap by G₀W₀: 1.42 eV, indirect, from Γ to the zone-boundary point k = (0, 1, 0). The least direct gap is 1.89 eV, at a point near k = (0, 0.67, 0). Here k is in the reciprocal axes of the conventional cell.", "In r²SCAN without rVV10, G₀W₀'s two edge states lie 0.72 eV apart. With bare exact exchange in place of r²SCAN's exchange and correlation they would lie 6.5 eV apart, so screening and the bands' mixing together take back 5.1 eV. The quasiparticles' weights Z are 0.78 at the top and 0.80 at the bottom.", "Convergence: 48 k-points, with the screening and the empty bands cut off at 100 eV, give an unconverged 1.34 eV between the two states that form the edges once the basis is corrected, but before the bands mix. Extrapolating the mesh, from 24 and 48 points, changes that by +0.01 eV. The DFT code's own correction for the incomplete basis, taken from two further runs on that finer mesh, one without it and one with it and with the program's own choice of bands and screening cutoff, changes it by +0.09 eV. The self-energy's off-diagonal terms, which let the bands mix, are from one more run on that mesh, and change the gap by −0.03 eV. The numerical error is about ±0.25 eV, mostly from the basis. That error's share from the basis isn't measured for this crystal, but is taken as 40% of the correction, and at least 0.25 eV. That of the mixing isn't estimated, and is left out.", "Where r²SCAN mixes Lu's filled 4f levels into the valence top, the off-diagonal terms can undo part of that and raise the top, though no second code has checked by how much. The weights Z, the gaps between the same states and any remark on the bands' order are for the states before they mix. The compact f levels of Lu converge very slowly with the basis in GW, so where they form a band edge, the gap rests on the DFT code's correction for that basis, and may be off by a few tenths of an eV. But its accuracy isn't established for Lu, where the error may be larger. The 4f electrons of Pr are held in the core, so this is the gap between the other bands, and any 4f level inside it is missed.", "The self-energy's off-diagonal terms, which G₀W₀ usually leaves out, are included here. They change its band gap by −0.03 eV, and that figure may be off by an amount that isn't measured for this crystal."], "on_the_method": {"caveats": ["Where r²SCAN mixes Lu's filled 4f levels into the valence top, the off-diagonal terms can undo part of that and raise the top, though no second code has checked by how much. The weights Z, the gaps between the same states and any remark on the bands' order are for the states before they mix. The compact f levels of Lu converge very slowly with the basis in GW, so where they form a band edge, the gap rests on the DFT code's correction for that basis, and may be off by a few tenths of an eV. But its accuracy isn't established for Lu, where the error may be larger.", "The self-energy's off-diagonal terms, which G₀W₀ usually leaves out, are included here. They change its band gap by −0.03 eV, and that figure may be off by an amount that isn't measured for this crystal.", "The numerical error is about ±0.25 eV, mostly from the basis. That error's share from the basis isn't measured for this crystal, but is taken as 40% of the correction, and at least 0.25 eV. That of the mixing isn't estimated, and is left out."], "uncertainty_of_the_calculation": {"band gap": "0.25 eV"}}}, "run_times": {"this_calculation": ["G₀W₀@r²SCAN quasiparticle energies with their ground state, 2 runs (10 atoms, 674 bands, 100 eV screening cutoff): 58 s (48 k-points) and 82 s (24 k-points) on 16 vCPUs (AMD EPYC).", "G₀W₀@r²SCAN quasiparticle energies without the basis correction, with their ground state (10 atoms, 48 k-points, 674 bands, 100 eV screening cutoff): 3.4 min on 4 vCPUs (Intel Xeon).", "G₀W₀@r²SCAN quasiparticle energies with the basis correction, with their ground state (10 atoms, 48 k-points, 432 bands, 100 eV screening cutoff): 2.5 min on 4 vCPUs (Intel Xeon).", "G₀W₀@r²SCAN quasiparticle energies with the basis correction and off-diagonal terms, with their ground state (10 atoms, 48 k-points, 432 bands, 100 eV screening cutoff): 3.4 min on 4 vCPUs (Intel Xeon).", "r²SCAN+rVV10 single point with band energies (10 atoms, 96 k-points, bands at 11 k-points): 11 s on 4 vCPUs (AMD EPYC).", "Together these used 75 vCPU-minutes."]}}